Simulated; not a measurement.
{"formula": "BaSc2Bi2O", "space_group": "P4/mmm", "property": "orbital make-up of the electronic states", "method": {"name": "r²SCAN+rVV10, with Löwdin's projections of the states", "program": "our DFT code", "known_error": "In our tests on 61 crystals, our DFT code and VASP agreed within 0.05 eV on a centre and 1 point on a share nine times in ten, but another choice of orbitals often changes a share by 10 to 60% of itself, and typically moves a centre by 0.1 eV, or by 0.3 for an early metal's d and 0.7 for a metal's p."}, "notes": ["Our DFT code projects the states on free atoms' orbitals, made orthogonal by Löwdin's method, and our own script averages over energy, so counts and shares are approximate.", "A shell's centre is the mean energy of the middle 80% of its filled states, over all its element's atoms, and its marks are the means around their 10% and 90% points. Its count includes its share of the bonds, so a formally empty shell has one too.", "What a shell has below the lowest energy that is counted, as in the 2s bands of N, O and F, is left out, so its count can be short.", "Energies are from the Fermi level, and states are counted down to −12 eV, or −17 for Ba 5p and Bi 6s. A shell may have gaps between its marks, so its centre is a mean and needn't be a level. Weight in a distant band can pull a mark far out, and the centre too.", "Densities of states are of both spins, and are converged to about 5%, except beside narrow peaks and in dips. Those at the Fermi level are averaged over about 0.1 eV, so beside a steep edge they take in its tail.", "The rest of the states lies in shells that aren't named, such as most elements' outer s, or in no orbital, as between the atoms. Most metals' empty p shells aren't projected on, so their neighbours' counts and shares take in part of that weight.", "The empty d shell of Ba is projected on for the shares, and not for the counts.", "The d shells of Ba and Sc are wide enough to take in part of the neighbours' states, so their weight in the filled states and at the Fermi level can be too high.", "These states are calculated without spin–orbit coupling, which would split Ba 5p and Bi 6p."], "structure": {"cell": {"a": 4.385, "c": 8.049}, "sites": [["Ba", "1a", 0, 0, 0], ["Sc", "2e", 0, 0.5, 0.5], ["Bi", "2h", 0.5, 0.5, 0.2387], ["O", "1b", 0, 0, 0.5]], "relaxed_in": "r²SCAN+rVV10", "starting_structure": "a calculated one, made by putting other elements into a structure from the Materials Project or the Crystallography Open Database and relaxing it with the learned potential PET-OMat"}, "values": {"filled_shells": {"Ba 5p": {"electrons_per_atom": 6.0, "centre_eV": -14.04, "lower_mark_eV": -14.3, "upper_mark_eV": -13.7}, "Sc 3d": {"electrons_per_atom": 1.6, "centre_eV": -2.67, "lower_mark_eV": -6.7, "upper_mark_eV": -0.7}, "Bi 6s": {"electrons_per_atom": 1.8, "centre_eV": -10.59, "lower_mark_eV": -11.0, "upper_mark_eV": -8.9}, "Bi 6p": {"electrons_per_atom": 4.2, "centre_eV": -2.02, "lower_mark_eV": -3.5, "upper_mark_eV": -0.8}, "O 2p": {"electrons_per_atom": 5.0, "centre_eV": -5.02, "lower_mark_eV": -5.9, "upper_mark_eV": -3.8}}, "states_at_the_fermi_level_per_eV_per_atom": 0.15, "mean_states_per_eV_per_atom_in_ranges_from_the_fermi_level": {"−1.5 to 0 eV": 0.44, "−0.3 to 0 eV": 0.14, "0 to 0.3 eV": 0.13, "0 to 1.5 eV": 0.42}, "shares_at_the_fermi_level_percent": {"Sc 3d": 48, "Bi 6p": 39, "Ba 5d": 8, "O 2p": 3, "Bi 6s": 1, "the rest": 2}, "states_at_the_fermi_level_per_eV_per_atom_of_its_element": {"Ba 5d": 0.068, "Sc 3d": 0.21, "Bi 6s": 0.003, "Bi 6p": 0.17, "O 2p": 0.024}}, "ground_state": {"method": "r²SCAN+rVV10", "program": "our DFT code", "energy_above_hull_meV_per_atom": 24, "magnetic_order": "none"}, "notes_on_the_results": {"notes": ["Within 1.5 eV of the Fermi level the density of states, per eV and atom and averaged over about 0.1 eV, is highest (0.92) at the lower end of that range. Within 1.5 eV of the Fermi level it is lowest (0.12) at +0.10 eV."]}, "run_times": {"this_property": ["Our DFT code, r²SCAN+rVV10 single point with density of states, 2 runs (6 atoms, 320 k-points, 1,800-point k-mesh for the density of states): 12 s each on 16 vCPUs (AMD EPYC).", "Of these, the runs added for the analysis of the shells (methods run: r²SCAN+rVV10) used 3.2 vCPU-minutes.", "Of these, the runs added for the analysis of the Fermi level (methods run: r²SCAN+rVV10) used 3.2 vCPU-minutes.", "A calculation may also rest on runs that weren't added for it."]}}